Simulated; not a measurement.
{"formula": "TiS2", "space_group": "P-3m1", "property": "orbital make-up of the electronic states", "method": {"name": "r²SCAN+rVV10, with Löwdin's projections of the states", "program": "our DFT code", "known_error": "In our tests on 61 crystals, our DFT code and VASP agreed within 0.05 eV on a centre and 1 point on a share nine times in ten, but another choice of orbitals often changes a share by 10 to 60% of itself, and typically moves a centre by 0.1 eV, or by 0.3 for an early metal's d and 0.7 for a metal's p."}, "notes": ["Our DFT code projects the states on free atoms' orbitals, made orthogonal by Löwdin's method, and our own script averages over energy, so counts and shares are approximate.", "A shell's centre is the mean energy of the middle 80% of its filled states, over all its element's atoms, and its marks are the means around their 10% and 90% points. Its count includes its share of the bonds, so a formally empty shell has one too.", "Energies are from the valence-band top, and states are counted down to −17 eV. A shell may have gaps between its marks, so its centre is a mean and needn't be a level. Weight in a distant band can pull a mark far out, and the centre too.", "The shares of the highest filled and the lowest empty state are means over any states that are degenerate with them. Those within 0.3 eV can differ, since a flatter band nearby can outweigh that state.", "The rest of the states lies in shells that aren't named, such as most elements' outer s, or in no orbital, as between the atoms. Most metals' empty p shells aren't projected on, so their neighbours' counts and shares take in part of that weight."], "caution": "The crystal's structure or ground state is in some doubt; see the notes after the results.", "structure": {"cell": {"a": 3.411, "c": 5.74}, "sites": [["Ti", "1a", 0, 0, 0], ["S", "2d", "1/3", "2/3", 0.2448]], "relaxed_in": "r²SCAN+rVV10", "starting_structure": "a calculated one from the Materials Project"}, "values": {"filled_shells": {"Ti 3d": {"electrons_per_atom": 2.6, "centre_eV": null, "lower_mark_eV": null, "upper_mark_eV": -1.7}, "S 3p": {"electrons_per_atom": 4.5, "centre_eV": -3.02, "lower_mark_eV": -4.8, "upper_mark_eV": -1.3}}, "shares_within_0.3_eV_of_the_valence_band_top_percent": {"S 3p": 92, "Ti 3d": 7, "the rest": 1}, "shares_within_0.3_eV_of_the_conduction_band_bottom_percent": {"Ti 3d": 79, "S 3p": 15, "the rest": 5}, "shares_of_the_highest_filled_state_percent": {"S 3p": 99, "the rest": 1}, "shares_of_the_lowest_empty_state_percent": {"Ti 3d": 83, "S 3p": 12, "the rest": 5}}, "ground_state": {"method": "r²SCAN+rVV10", "program": "our DFT code", "energy_above_hull_meV_per_atom": 0, "magnetic_order": "none"}, "notes_on_the_results": {"notes": ["Part of Ti 3d lies far down, among the s bands, which pull its lower mark down to −8.2 eV, and can pull its centre too, which comes out at −3.32 eV, so neither is given as a value.", "The remaining notes are on the crystal's structure and ground state.", "The crystal's relaxation began in space group P-3m1 with 9 atoms in the primitive cell, and ended within 0.03 Å of a smaller cell in that group.", "In r²SCAN+rVV10, a gap as narrow as this crystal's is often half the real one, or less."]}, "run_times": {"this_property": ["Our DFT code, r²SCAN+rVV10 single point with density of states (3 atoms, 500 k-points, 3,610-point k-mesh for the density of states): 10 s on 4 vCPUs (AMD EPYC)."]}}